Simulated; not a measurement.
{"formula": "SrLaIrO6", "space_group": "P-31c", "property": "Mössbauer parameters", "of": {"nucleus": "193Ir"}, "method": {"name": "r²SCAN", "program": "dft", "known_error": "These runs use the DFT code's usual PAW data, as the ground state did."}, "notes": ["The hyperfine field rests on the calculated magnetic order, leaves out its orbital and dipolar parts, which can be as large, and isn't given as a value. It has hardly been tested at this nucleus, and may be several times off.", "Spin–orbit coupling is left out, which can move the gradients at and beside Ir. In our tests it moved some heavy elements' by next to nothing, and Bi's in Bi₂Se₃ by over half.", "The gradients are those of the magnetic state, whose order, uneven filling of the orbitals or slight distortion can give a site a gradient or an asymmetry that the structure's symmetry forbids.", "The gradient at Ir depends on how its open d shell is filled, which spin–orbit coupling, left out here, can change. In our tests on four salts of Fe with nearly degenerate d orbitals, the splittings were mostly 1.6 to 3 times too large.", "The remaining notes are on the crystal's structure and ground state.", "Without a U, r²SCAN can turn an insulating oxide or halide with moments into a metal.", "The magnetic orders were compared without spin–orbit coupling, which is strong on Ir, and can change which is lowest.", "r²SCAN can give a metal moments that are too large, or that the real one lacks, and can choose the wrong order."], "values": {"sites": {"Ir": {"isomer_shift_mm_per_s": 1.5, "quadrupole_splitting_mm_per_s": 1.33, "Vzz_1e21_V_per_m2": 8.61, "asymmetry": 0, "Vzz_axis": "along c", "contact_hyperfine_field_T": null}}}, "structure": {"cell": {"a": 5.804, "c": 9.587}, "sites": [["Sr", "2b", 0, 0, 0], ["La", "2c", "1/3", "2/3", 0.25], ["Ir", "2d", "2/3", "1/3", 0.25], ["O", "12i", 0.0625, 0.3958, 0.6387]], "relaxed_in": "r²SCAN", "starting_structure": "a calculated one from the Alexandria database"}, "ground_state": {"method": "r²SCAN", "program": "dft", "energy_above_hull_meV_per_atom": 125, "magnetic_order": "ferromagnetic"}, "notes_on_the_results": {"notes": ["The parameters are for atoms at rest. Velocities are for the γ ray of 73 keV. The splitting has the sign of eQVzz, for the ground level's tabulated quadrupole moment Q of +751 mb (Stone, IAEA, INDC(NDS)-0833, 2021).", "At Ir the calculation gives a contact hyperfine field of −65.3 T, counted as positive along the crystal's net spin moment.", "By Löwdin's projections in the DFT code, Ir's d orbitals hold 6.45 electrons, and dxy + dx²−y² − (dxz + dyz)/2 − dz² is +0.03, with z along the axis of Vzz. These counts move charge from anions to cations, so they compare only between sites with like neighbours, and to about 0.03 electron. A positive imbalance makes Vzz more positive, but uneven p orbitals, which aren't counted, often outweigh it.", "The isomer shift is against Ir metal, from the density at the nucleus by a straight line that is fitted to the measured shifts of 7 sites. So few sites make the known error itself unsure, and five of them are complex ions, which we calculated in salts of our own choice."]}, "run_times": {"this_property": ["r²SCAN single point with electric field gradients (18 atoms, 726 k-points, spin-polarised): 67 s on 16 vCPUs (Intel Xeon).", "r²SCAN single point with electric field gradients on a coarser k-mesh as a check (18 atoms, 320 k-points, spin-polarised): 80 s on 16 vCPUs (Intel Xeon).", "r²SCAN single point (18 atoms, 320 k-points, spin-polarised): 67 s on 16 vCPUs (AMD EPYC).", "Together these used 57 vCPU-minutes."]}}